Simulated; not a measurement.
{"material": "Fddd TiSi₂(010) on Pm-3m YPt₃(111)", "family": "joints between two conductors", "design": {"substrate": "YPt3", "film": "TiSi2", "fit": 1}, "method": "One abrupt interface between two stoichiometric slabs in vacuum, at 0 K, with the film strained to the substrate. Indices are on the axes of each space group's standard setting. Each crystal was relaxed beforehand in r²SCAN+rVV10 in VASP. The learned potential PET-MAD ranked its faces and endings, and with D3 chose the arrangement, and but for magnetic metals and some other magnets set the film's thinning and inner displacements and each slab's far face, which DFT holds as they are. r²SCAN+rVV10 in our DFT code (PAW, 480 eV, dipole correction) relaxed up to 6 Å on each side of the interface, and the same atoms of each slab alone, for up to three pairs of endings. The values are those of the pair with the highest work of separation less the cost of its two cuts, which is the potential's less what the bare slabs gain in DFT.", "check_against_measurements": {"summary": "The works were compared with published values for 30 pairs. The 6 pairs of solid elements, whose values rest on estimated surface energies, were 0.27 J/m² off (root mean square), but the 24 of a metal on a carbide, nitride or boride, mostly measured as liquid drops and then raised by 28% (the median by which the solid metals' calculated surface energies exceed their liquids' measured surface tensions), were 1.3 J/m² too high on average, and their differences hardly beat predicting none (1.15 against 1.26 J/m²). The work functions of 41 faces, nearly all of elements, were 0.31 eV off, and 0.11 eV too low on average. Works between other compounds, and the distance, are unchecked. About a fifth of the library was added after this comparison: most of its magnets, ordered alloys and semimetals, every crystal of over 24 atoms, and those with Pr, Nd or a noble gas.", "properties": {"work of separation": {"bar": "missed, with an error in a change of 1.18 J/m², against a bar of 0.45 and 1.44 for predicting no change", "least_change_taken_as_resolved": "1.45 J/m²"}, "contact potential": {"bar": "missed, with an error in a change of 0.41 eV, against a bar of 0.30 and 0.82 for predicting no change", "least_change_taken_as_resolved": "0.45 eV"}}}, "warnings": ["Nothing tests how far the two crystals would react in time, or whether this interface could be grown. Other faces, endings or oxygen contents can give very different values."], "substrate": {"formula": "YPt3", "space_group": "Pm-3m", "lattice_lengths_A": [4.088, 4.088, 4.088], "face": "(111)", "cells_in_the_ending": 1, "outer_planes_before_relaxing": "YPt₃, YPt₃ at 2.4 Å", "on_the_relaxed_bare_face": "each element's outermost atom lies at a depth of 0.0 Å for Y and 0.2 Å for Pt", "bare_work_function_eV": 4.39}, "film": {"formula": "TiSi2", "space_group": "Fddd", "lattice_lengths_A": [4.777, 8.226, 8.508], "face": "(010)", "cells_in_the_ending": 1, "outer_planes_before_relaxing": "Si, Ti at 0.7 Å, Si at 1.4 Å, Si at 2.1 Å", "on_the_relaxed_bare_face": "each element's outermost atom lies at a depth of 0.0 Å for Si and 0.6 Å for Ti", "note": "The lattice lengths are the unstrained crystal's, and the bare levels the strained film's.", "bare_work_function_eV": 4.61}, "fit": "4 cells of TiSi₂(010) on 3 of YPt₃(111), with [10-1] along [1-21], in 86.8 Å² and 132 atoms; the film is strained by +4.8% and +1.9% in the plane and −0.6% along its normal", "values": {"work_of_separation_J_per_m2": 3.78, "shortest_distance_across_A": 2.31, "contact_potential_eV": 0.22}, "standard_errors": {}, "definitions": {"work_of_separation_J_per_m2": "The energy to part the interface into two relaxed slabs, with the film still strained.", "shortest_distance_across_A": "The shortest distance between an atom of the substrate and one of the film.", "contact_potential_eV": "The film's work function less the substrate's, on the bare faces that join."}, "search": ["the learned potential PET-MAD, with D3's dispersion, relaxed 32 placings, and has a work of separation of 3.88 J/m² for this one", "YPt₃ ends, before relaxing and in one cell of its face, in YPt₃, YPt₃ at 2.4 Å", "TiSi₂ ends, before relaxing and in one cell of its face, in Si, Ti at 0.7 Å, Si at 1.4 Å, Si at 2.1 Å"], "other_endings": [], "bonding": "shortest distance across 2.31 Å (Si–Pt, the film's atom first); contacts within 1.17 times their covalent radii and 0.7 Å of both atoms' shortest: Si–Pt 13.8 per nm² at 2.31–2.58 Å, Ti–Pt 9.2 per nm² at 2.74–3.15 Å, Si–Y 1.2 per nm² at 3.05 Å, Ti–Y 2.3 per nm² at 3.12 Å", "structure": {"cell_A": [[0.0, 10.014, 0.0], [-8.672, -5.007, 0.0], [0.0, 0.0, 35.84]], "symbols": "Y Pt Pt Pt Y Pt Pt Pt Y Pt Pt Pt Y Pt Pt Pt Y Pt Pt Pt Y Pt Pt Pt Y Pt Pt Pt Y Pt Pt Pt Y Pt Pt Pt Y Pt Pt Pt Y Pt Pt Pt Y Pt Pt Pt Y Pt Pt Pt Y Pt Pt Pt Y Pt Pt Pt Si Ti Si Si Ti Si Si Ti Si Si Ti Si Si Ti Si Si Ti Si Si Ti Si Si Ti Si Si Ti Si Si Ti Si Si Ti Si Si Ti Si Si Ti Si Si Ti Si Si Ti Si Si Ti Si Si Ti Si Si Ti Si Si Ti Si Si Ti Si Si Ti Si Si Ti Si Si Ti Si Si Ti Si", "substrate_atoms": 60, "positions_from_the_learned_potential_A": [[-5.78, 3.34, 6.62], [-1.43, 0.83, 6.85], [-2.89, 3.36, 6.85], [-4.35, 0.83, 6.85], [-5.78, 0.0, 9.16], [-4.36, 2.52, 9.16], [-2.89, -0.02, 9.16], [-7.21, 2.52, 9.16], [-2.89, 1.67, 11.51], [-7.23, 4.17, 11.51], [-5.78, 1.67, 11.51], [-4.34, 4.17, 11.51], [-5.76, 3.33, 13.86], [-1.42, 0.82, 13.88], [-2.89, 3.34, 13.88], [-4.34, 0.84, 13.91], [-5.86, -0.12, 16.16], [-4.3, 2.49, 16.5], [-2.92, 0.08, 16.29], [-7.26, 2.39, 16.21], [-0.0, 3.34, 6.62], [-4.33, 5.84, 6.85], [-5.78, -1.65, 6.85], [-7.24, -4.17, 6.85], [-8.67, -5.0, 9.16], [-7.25, -2.49, 9.16], [-5.78, 4.99, 9.16], [-1.43, 2.52, 9.16], [-5.78, -3.34, 11.51], [-1.45, 4.17, 11.51], [0.0, 1.67, 11.51], [-7.23, -0.83, 11.51], [-0.01, 3.38, 13.85], [-4.33, 5.83, 13.88], [-5.8, -1.69, 13.85], [-7.23, 5.82, 13.85], [-8.62, 4.94, 16.24], [-7.22, -2.59, 16.18], [-5.65, 5.04, 16.27], [-1.42, 2.4, 16.23], [-2.89, -1.67, 6.62], [-7.22, 0.83, 6.85], [-0.0, 8.36, 6.85], [-1.46, 5.84, 6.85], [-2.89, 5.01, 9.16], [-1.46, 7.52, 9.16], [-0.0, 4.99, 9.16], [-4.32, -2.49, 9.16], [0.0, 6.68, 11.51], [-4.34, -0.83, 11.51], [-2.89, 6.68, 11.51], [-1.45, 9.18, 11.51], [-2.93, -1.67, 13.92], [-7.21, 0.83, 13.85], [-8.66, 3.34, 13.85], [-1.45, 5.86, 13.84], [-2.72, 5.02, 16.15], [-1.27, 7.4, 16.2], [-8.62, -0.08, 16.78], [-4.28, 7.48, 16.93], [-0.27, 1.74, 29.22], [-2.09, 8.68, 28.62], [-2.19, 1.2, 27.86], [-8.6, 4.96, 27.51], [-8.62, -2.53, 26.68], [-2.13, 8.71, 25.92], [-2.11, 1.21, 25.36], [-8.62, 4.97, 24.69], [-8.62, -2.55, 23.96], [-2.11, 8.72, 23.34], [-2.09, 1.21, 22.63], [-8.62, 4.97, 21.9], [-8.6, -2.52, 21.33], [-2.12, 8.71, 20.55], [-6.42, -1.27, 19.78], [-8.63, 4.98, 19.28], [-8.65, -2.49, 18.54], [-2.29, 8.52, 17.97], [-0.27, 6.75, 29.22], [-2.09, 3.67, 28.62], [-2.19, 6.2, 27.86], [-8.6, -0.05, 27.51], [-8.62, 2.48, 26.68], [-2.13, 3.7, 25.92], [-2.11, 6.22, 25.36], [-8.62, -0.04, 24.69], [-8.62, 2.46, 23.96], [-2.11, 3.71, 23.34], [-2.12, 6.21, 22.6], [-8.62, -0.04, 21.91], [-8.64, 2.46, 21.34], [-2.09, 3.76, 20.59], [-6.58, 3.77, 19.91], [-8.62, -0.04, 19.2], [-8.62, 2.44, 18.58], [-2.61, 2.74, 18.21], [-4.61, -0.76, 29.22], [-6.42, 6.18, 28.62], [-6.53, -1.31, 27.86], [-4.27, 7.46, 27.51], [-4.28, -0.02, 26.68], [-6.46, 6.21, 25.92], [-6.45, -1.29, 25.36], [-4.28, 7.47, 24.69], [-4.28, -0.04, 23.96], [-6.45, 6.22, 23.34], [-6.45, -1.29, 22.6], [-4.28, 7.47, 21.96], [-4.28, -0.06, 21.39], [-6.45, 6.24, 20.59], [-2.01, 1.18, 19.93], [-4.26, 7.48, 19.37], [-4.18, 0.13, 18.75], [-6.29, -3.53, 18.08], [-4.61, 4.25, 29.22], [-6.42, 1.17, 28.62], [-6.53, 3.7, 27.86], [-4.27, 2.45, 27.51], [-4.28, 4.98, 26.68], [-6.46, 1.2, 25.92], [-6.45, 3.71, 25.36], [-4.28, 2.46, 24.69], [-4.28, 4.96, 23.96], [-6.45, 1.21, 23.34], [-6.47, 3.71, 22.63], [-4.28, 2.45, 22.19], [-4.29, 5.0, 21.39], [-6.48, 1.18, 20.56], [-2.14, 6.2, 19.79], [-4.31, 2.49, 19.89], [-4.41, 4.82, 18.73], [-5.99, 2.26, 18.15]], "relaxed_positions_A": [[-5.78, 3.34, 6.62], [-1.43, 0.83, 6.85], [-2.89, 3.36, 6.85], [-4.35, 0.83, 6.85], [-5.78, 0.0, 9.16], [-4.36, 2.52, 9.16], [-2.89, -0.02, 9.16], [-7.21, 2.52, 9.16], [-2.89, 1.67, 11.51], [-7.23, 4.17, 11.51], [-5.78, 1.67, 11.51], [-4.34, 4.17, 11.51], [-5.75, 3.33, 13.85], [-1.44, 0.81, 13.88], [-2.89, 3.33, 13.88], [-4.34, 0.83, 13.91], [-5.87, -0.1, 16.15], [-4.3, 2.48, 16.46], [-2.92, 0.05, 16.28], [-7.24, 2.43, 16.21], [-0.0, 3.34, 6.62], [-4.33, 5.84, 6.85], [-5.78, -1.65, 6.85], [-7.24, -4.17, 6.85], [-8.67, -5.0, 9.16], [-7.25, -2.49, 9.16], [-5.78, 4.99, 9.16], [-1.43, 2.52, 9.16], [-5.78, -3.34, 11.51], [-1.45, 4.17, 11.51], [0.0, 1.67, 11.51], [-7.23, -0.83, 11.51], [-0.02, 3.37, 13.84], [-4.33, 5.84, 13.9], [-5.8, -1.69, 13.86], [-7.22, 5.83, 13.86], [-8.62, 4.96, 16.21], [-7.23, -2.57, 16.17], [-5.64, 5.03, 16.27], [-1.42, 2.41, 16.22], [-2.89, -1.67, 6.62], [-7.22, 0.83, 6.85], [-0.0, 8.36, 6.85], [-1.46, 5.84, 6.85], [-2.89, 5.01, 9.16], [-1.46, 7.52, 9.16], [-0.0, 4.99, 9.16], [-4.32, -2.49, 9.16], [0.0, 6.68, 11.51], [-4.34, -0.83, 11.51], [-2.89, 6.68, 11.51], [-1.45, 9.18, 11.51], [-2.93, -1.67, 13.89], [-7.22, 0.83, 13.87], [-8.66, 3.34, 13.85], [-1.44, 5.86, 13.84], [-2.72, 5.03, 16.15], [-1.26, 7.42, 16.18], [-8.62, -0.05, 16.68], [-4.3, 7.48, 16.8], [-0.28, 1.76, 29.28], [-2.1, 8.7, 28.68], [-2.2, 1.21, 27.92], [-8.61, 4.97, 27.57], [-8.62, -2.51, 26.74], [-2.13, 8.73, 25.98], [-2.12, 1.23, 25.42], [-8.63, 4.98, 24.75], [-8.62, -2.53, 24.02], [-2.12, 8.74, 23.4], [-2.12, 1.23, 22.65], [-8.63, 4.98, 21.93], [-8.61, -2.52, 21.34], [-2.14, 8.72, 20.56], [-6.43, -1.26, 19.8], [-8.63, 4.98, 19.27], [-8.64, -2.5, 18.55], [-2.29, 8.49, 17.95], [-0.28, 6.77, 29.28], [-2.1, 3.69, 28.68], [-2.2, 6.22, 27.92], [-8.61, -0.03, 27.57], [-8.62, 2.5, 26.74], [-2.13, 3.72, 25.98], [-2.12, 6.23, 25.42], [-8.63, -0.02, 24.75], [-8.62, 2.48, 24.02], [-2.12, 3.73, 23.4], [-2.13, 6.23, 22.61], [-8.62, -0.02, 21.94], [-8.66, 2.47, 21.35], [-2.11, 3.75, 20.61], [-6.61, 3.77, 19.95], [-8.63, -0.03, 19.14], [-8.62, 2.45, 18.6], [-2.6, 2.74, 18.2], [-4.62, -0.74, 29.28], [-6.43, 6.19, 28.68], [-6.53, -1.29, 27.92], [-4.27, 7.48, 27.57], [-4.29, -0.01, 26.74], [-6.47, 6.22, 25.98], [-6.46, -1.28, 25.42], [-4.29, 7.49, 24.75], [-4.29, -0.03, 24.02], [-6.46, 6.23, 23.4], [-6.46, -1.28, 22.6], [-4.29, 7.49, 21.96], [-4.29, -0.05, 21.41], [-6.45, 6.24, 20.61], [-1.98, 1.18, 19.95], [-4.27, 7.48, 19.28], [-4.14, 0.11, 18.74], [-6.31, -3.53, 18.07], [-4.62, 4.26, 29.28], [-6.43, 1.19, 28.68], [-6.53, 3.72, 27.92], [-4.27, 2.47, 27.57], [-4.29, 5.0, 26.74], [-6.47, 1.21, 25.98], [-6.46, 3.73, 25.42], [-4.29, 2.48, 24.75], [-4.29, 4.98, 24.02], [-6.46, 1.23, 23.4], [-6.48, 3.73, 22.65], [-4.29, 2.49, 22.19], [-4.29, 5.0, 21.41], [-6.48, 1.2, 20.59], [-2.15, 6.19, 19.82], [-4.29, 2.45, 19.87], [-4.45, 4.81, 18.73], [-5.98, 2.27, 18.15]], "largest_force_eV_per_A": 0.027}, "run_times": ["structure search with the learned potential PET-MAD and D3 (132 atoms): 260 s on 16 vCPUs (AMD EPYC).", "r²SCAN+rVV10 relaxation of a slab in our DFT code, 3 runs (60 to 132 atoms): 40 to 175 s each on 16 vCPUs (AMD EPYC).", "r²SCAN+rVV10 single point of a slab in our DFT code, 3 runs (60 to 132 atoms): 29 to 241 s each on 16 vCPUs (AMD EPYC)."]}